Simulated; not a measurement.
{"formula": "Ba2CaBi2", "space_group": "Cmc2_1", "property": "point defect", "of": {"defect": "La on Ba's site", "site": ["Ba", "4a", 0, 0.0361, 0]}, "method": {"name": "HSE06 supercell at one k-point, with the atoms held where r²SCAN+rVV10 left them after a search in PBEsol, and corrected for its size", "program": "VASP 6.6.1, with our DFT code for the band gap and the permittivities, and pydefect 0.10.1 for the correction"}, "notes": ["Charges from +1 to −1 were calculated, in a supercell of 50 atoms whose images lie 13.2 Å apart. There, at one mean-value k-point, away from Γ, VASP relaxed eleven defect structures with PBEsol, and then, with r²SCAN+rVV10, the best at each charge that the defect held. A relaxation stops, often at its first step in the second functional, once it is predicted to gain under 4 meV more in the first or 8 meV in the second, and that gain is counted. One that runs out of steps may have up to 50 meV left. The size correction (after Kumagai and Oba) uses a static permittivity of 14.4 to 15.3 by axis. Of two sites it is on the one that is lowest at a charge of +1, by 0.23 eV in PBEsol. Its other charges were started only there, and on another site its levels may differ.", "Only the nearest neighbours are listed, so longer bonds may be left out.", "A shallow level's depth isn't the hybrid's own, since the model takes its mass and permittivity from the study in r²SCAN.", "The remaining notes are on the crystal's structure and ground state.", "Without spin–orbit coupling, the gap in r²SCAN+rVV10 of a compound of Pb, Bi or Po can be far wider than the real one, as it is in PbTe and Bi₂Te₃.", "With spin–orbit coupling a gap in r²SCAN+rVV10 is usually too narrow, so it needn't be nearer the real one than the gap without."], "caution": "Some of these results are doubtful; see the notes after them.", "values": {"host_band_gap_eV": 1.36, "stable_charges": [1, 0], "transition_levels": [{"charges": "+1/0", "above_valence_band_eV": 1.34, "below_conduction_band_eV": 0.02, "kind": "shallow donor"}]}, "structure": {"cell": {"a": 5.169, "b": 19.292, "c": 8.694}, "sites": [["Ba", "4a", 0, 0.0361, 0], ["Ba", "4a", 0, 0.2018, 0.3338], ["Ca", "4a", 0, 0.404, 0.1521], ["Bi", "4a", 0, 0.1762, 0.7428], ["Bi", "4a", 0, 0.438, 0.7903]], "relaxed_in": "r²SCAN+rVV10", "starting_structure": "a calculated one from the Alexandria database"}, "ground_state": {"method": "r²SCAN+rVV10", "program": "our DFT code", "energy_above_hull_meV_per_atom": 1, "magnetic_order": "none"}, "notes_on_the_results": {"notes": ["VASP then ran HSE06 on two of the defect's structures and on the perfect cell, with the atoms held. Those are the states that were stable in r²SCAN or might become so, with any other spin that lay lowest in PBEsol but that neither of the two could hold, and the hybrid hasn't tested any other charge. The valence-band top is the perfect cell's highest level, moved by r²SCAN's step from its k-point to the true top, and the gap of 1.4 eV is HSE06's by our DFT code. These values leave out spin–orbit coupling, which narrows the ground state's gap by 0.37 eV.", "As the Fermi level rises through the gap, the defect's charge goes from +1 to 0. (+1/0) is shallow: no deeper state of its electron was found, and a hydrogen-like model with a calculated band mass of 0.35 free-electron masses binds it by roughly 0.022 eV. No negative state was found to be stable in the gap.", "Counting from the valence-band top, the study from r²SCAN+rVV10's energies, in the same gap, has (+1/0) shallow, about 0.022 eV from the conduction-band bottom by a hydrogen-like model.", "At a charge of +1, it has 5 Bi at 3.28 to 3.49 Å and 4 Ca at 3.83 to 4.16 Å, where Ba had 5 Bi at 3.51 to 3.69 Å and 4 Ca at 3.86 to 4.14 Å.", "Where La has a partly filled d or f shell, its levels are less sure, since its structures and spins come from semilocal functionals, and a hybrid too can misplace such a shell. At a charge of −1 the extra electrons spread widely from each of the search's usual starting structures that settled in PBEsol, whose conduction band lies too low. So four distorted starting structures were relaxed again at a k-point where that band lies 0.19 eV higher. None gave a settled structure with those electrons localised in the gap. A DX centre isn't ruled out."], "on_the_method": {"known_error": "Twenty donors' levels were 0.13 eV from measured ones on average, but the eight deeper than 0.1 eV were 0.3 off and the worst 1.2."}}, "run_times": {"this_property": ["Our DFT code, r²SCAN single point, 2 runs (10 atoms): 14 s (24 k-points) and 33 s (120 k-points) on 4 vCPUs (AMD EPYC).", "Our DFT code, r²SCAN single point with band energies, 2 runs (10 atoms, 24 k-points): 16 s (bands at 8 k-points) and 36 s (bands at 49 k-points) on 4 vCPUs (AMD EPYC).", "Our DFT code, HSE06 single point with band energies (10 atoms, 48 k-points, bands at 1 k-point): 1.8 min on 32 vCPUs (AMD EPYC).", "Our DFT code, r²SCAN single point with band energies (10 atoms, 48 k-points, bands at 4 k-points): 19 s on 4 vCPUs (AMD EPYC).", "Our DFT code, r²SCAN DFPT Γ-point phonons, permittivity and Born charges with their ground state (10 atoms, 48 k-points, 324-point k-mesh for the density and further k-points of its own for the field's response): 2.6 min on 16 vCPUs (AMD EPYC).", "pydefect, finite-size charge corrections, 11 runs: 2 to 3 s each on 4 vCPUs, summing to 25 s.", "Its runs, timed or not, include those on the perfect crystal, and the semilocal search for the defect's structures."]}}